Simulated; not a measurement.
{"formula": "NaHoCr2O8", "space_group": "I-4m2", "property": "band gap", "method": {"name": "HSE06, without phonons or spin–orbit coupling", "program": "our DFT code", "known_error": "We have no test on chromates, and in our tests on 35 oxides of other early transition metals with wide gaps, HSE06 lay 1.0 eV above the measured edge of absorption on average."}, "notes": ["The chromate ion also absorbs light below this gap, by an excitation within the ion, so the gap is no edge of absorption.", "Real 4f levels can lie within the gap, and absorb light below it.", "The remaining notes are on the crystal's structure and ground state.", "Ho is calculated as trivalent, with its 4f electrons held in the core, so their moment and levels are left out. Its PAW file is pslibrary's, regenerated with an added f projector that was set by agreement with VASP."], "structure": {"cell": {"a": 7.124, "c": 6.147}, "sites": [["Na", "2a", 0, 0, 0], ["Ho", "2c", 0, 0.5, 0.25], ["Cr", "2b", 0, 0, 0.5], ["Cr", "2d", 0, 0.5, 0.75], ["O", "8i", 0.1869, 0, 0.6554], ["O", "8i", 0.3219, 0, 0.0812]], "relaxed_in": "r²SCAN", "starting_structure": "a calculated one from the Alexandria database"}, "values": {"band_gap_eV": 3.48, "gap_type": "direct", "valence_top_at": "Γ", "conduction_bottom_at": "Γ", "least_direct_gap_eV": 3.48}, "ground_state": {"method": "r²SCAN", "program": "our DFT code", "energy_above_hull_meV_per_atom": 0, "band_gap_eV": 2.42, "magnetic_order_without_4f_moments": "none"}, "run_times": {"this_property": ["Our DFT code, HSE06 single point (12 atoms, 4×4×4 k-mesh): 37 s on 16 vCPUs (Intel Xeon)."]}}